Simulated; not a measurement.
{"formula": "NiPd2Cu", "space_group": "Fm-3m", "property": "relaxed structure and formation energy", "method": {"name": "r²SCAN", "program": "dft", "known_error": "On magnetic metals in our tests, it missed measured formation enthalpies by 0.08 eV per atom and volumes by 2% on average. Its competing phases and elements may have used any of our builds. Put on one zero, their energies agreed within 0.13 meV per atom in nine of ten, but about one magnetic run in fifty ended in another state."}, "notes": ["A learned potential took the relaxation's first steps, and DFT finished it. No distortion of lower symmetry was looked for, except any that an order of spins or orbitals brings, so the crystal may be unstable against one.", "The hull is built from a list of measured and predicted phases of these elements, in the same method. Most of those were relaxed by a learned potential and then loosely by DFT, which in a few left the potential's cell as it was.", "In our tests the cohesive energies of 22 transition metals missed by 0.4 eV per atom on average, and a compound carries its elements' errors in proportion.", "The states at the Fermi level are averaged over about 0.1 eV.", "The formation energy is relative to ferromagnetic fcc Ni, fcc Pd (ferromagnetic in r²SCAN, unlike the real metal; the moments lower that metal by about 10 meV per Pd atom) and fcc Cu.", "Our list of phases has no other structure of this formula, so none was compared.", "r²SCAN can give a metal moments that are too large, or that the real one lacks, and can choose the wrong order."], "structure": {"cell": {"a": 5.94}, "sites": [["Ni", "4a", 0, 0, 0], ["Pd", "8c", 0.25, 0.25, 0.25], ["Cu", "4b", 0.5, 0.5, 0.5]], "relaxed_in": "r²SCAN", "before_relaxation": {"source": "a calculated one from the Alexandria database", "space_group": "Fm-3m", "cell": {"a": 6.01}, "sites": [["Ni", "4a", 0, 0, 0], ["Pd", "8c", 0.25, 0.25, 0.25], ["Cu", "4b", 0.5, 0.5, 0.5]]}}, "values": {"formation_energy_eV_per_atom": -0.024, "energy_above_hull_meV_per_atom": 45, "cohesive_energy_eV_per_atom": 4.21, "band_gap_eV": 0.0, "states_at_fermi_level_per_eV_per_atom": 0.91, "unenhanced_sommerfeld_coefficient_mJ_per_K2_per_mol_of_atoms": 2.15, "density_g_per_cm3": 10.62, "volume_Å3_per_atom": 13.1, "magnetic_order": "ferromagnetic", "kind_of_order_is_decided_in_this_method": true, "net_moment_μB_per_formula_unit": 1.4, "dimensions_of_bonding": 3, "is_polar": false, "nearest_neighbours_Å": {"Ni–Pd": 2.57, "Pd–Cu": 2.57}, "neighbours": {"Ni": "8 Pd at 2.57 Å and 6 Cu at 2.97 Å", "Pd": "4 Cu at 2.57 Å, 4 Ni at 2.57 Å and 6 Pd at 2.97 Å", "Cu": "8 Pd at 2.57 Å and 6 Ni at 2.97 Å"}, "lowest_mixture_of_other_formulas": [{"formula": "PdCu", "space_group": "Pm-3m", "share_of_atoms": 0.5, "formation_energy_eV_per_atom": -0.124, "structure_is_from": "the Materials Project"}, {"formula": "NiPd3", "space_group": "P4/mmm", "share_of_atoms": 0.333, "formation_energy_eV_per_atom": -0.023, "structure_is_by_analogy": true}, {"formula": "Ni", "share_of_atoms": 0.167}], "energy_above_that_mixture_meV_per_atom": 45}, "notes_on_the_results": {"notes": ["The relaxed crystal is itself among the listed phases, one built by analogy with a form of MnPd₂Cu."]}, "run_times": {"relaxation_and_ground_state": ["The learned potential PET-OMat, first guess at the structure, which DFT may not use (4 atoms): 11 s on 4 vCPUs (AMD EPYC).", "r²SCAN single point, 8 runs: from 4 s (4 atoms, 9×9×9 k-mesh, light settings) to 59 s (16 atoms, 216 k-points, spin-polarised, light settings) on 4 vCPUs (Intel Xeon), summing to 2.4 min.", "r²SCAN single point (8 atoms, 2,048 k-points, spin-polarised): 30 s on 16 vCPUs (Intel Xeon).", "r²SCAN relaxation (4 atoms, 9×9×9 k-mesh, spin-polarised, 4 steps): 13 s on 4 vCPUs (Intel Xeon).", "r²SCAN relaxation, 3 runs (spin-polarised): from 9 s (4 atoms, 16×16×16 k-mesh, 4 steps) to 41 s (8 atoms, 392 k-points, 5 steps) on 16 vCPUs (Intel Xeon), summing to 82 s.", "r²SCAN single point with band energies (4 atoms, 16×16×16 k-mesh, bands at 145 k-points, spin-polarised): 31 s on 4 vCPUs (Intel Xeon).", "Together these used 43 vCPU-minutes."]}}